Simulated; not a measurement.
{"formula": "ZnGeTeO6", "space_group": "P312", "property": "large polarons", "method": {"name": "r²SCAN, by Fröhlich's model and Feynman's solution of it, from the band masses, the Born charges and the vibrations at Γ", "program": "dft", "known_error": "In our tests on six simple semiconductors and halides, the electrons' coupling lay within 20% of the value that follows from measurements in five (listed by Devreese, arXiv:cond-mat/0004497) and was half of it in CuCl (whose measured phonon we took from memory), and holes, edges of d or f bands and compounds of Pb, Bi or Po weren't tested."}, "notes": ["Spin–orbit coupling is left out. Where an edge is made of the levels of Te, other than s levels, it can change that carrier's mass severalfold, and the other values change with the mass.", "Masses are in electron masses, at the polar phonons' energy from each band edge, and α is the Fröhlich coupling. The model leaves out short-range forces, which can trap a carrier whatever its α.", "Here k is in the reciprocal vectors of the cell that is given.", "The remaining notes are on the crystal's structure and ground state.", "The gap in r²SCAN is typically 20 to 30% too narrow, by our tests."], "caution": "Some of these results are doubtful; see the notes after them.", "values": {"electron_frohlich_coupling": 1.49, "electron_polaron_binding_meV": 92, "electron_polaron_mass_m_e": 0.38, "hole_frohlich_coupling": 6.19, "hole_polaron_binding_meV": null, "hole_polaron_mass_m_e": null, "mean_longitudinal_polar_phonon_meV": 61}, "structure": {"cell": {"a": 4.981, "c": 4.516}, "sites": [["Zn", "1a", 0, 0, 0], ["Ge", "1d", "1/3", "2/3", 0.5], ["Te", "1f", "2/3", "1/3", 0.5], ["O", "6l", 0.0047, 0.3598, 0.7306]], "relaxed_in": "r²SCAN", "starting_structure": "a calculated one, made by putting other elements into a structure from the Materials Project or the Crystallography Open Database and relaxing it with the learned potential PET-OMat"}, "ground_state": {"method": "r²SCAN", "program": "dft", "energy_above_hull_meV_per_atom": 9, "magnetic_order": "none"}, "notes_on_the_results": {"notes": ["ε∞ is 3.90 and ε₀ is 12.7, and 1/ε∞ − 1/ε₀, as a mean over directions, is 0.178. The longitudinal polar modes that screen most lie between 22 and 92 meV. One mean stands for them only roughly.", "Electrons, at Γ: the conductivity mass is 0.29, and α uses ⟨√m⟩² = 0.29. Summed over the polar modes, α is 1.49, and with a mean phonon of 61 meV the length √(ħ/2mω) is 14.8 Å. The polaron is bound by 92.3 meV, and its mass is 0.38.", "Holes, at a point near k = (0.67, −0.33, 0.33): the conductivity mass is 3.6, and α uses ⟨√m⟩² = 5.4. Summed over the polar modes, α is 6.19, and with a mean phonon of 63 meV the length √(ħ/2mω) is 3.3 Å. The polaron is bound by 441 meV, and its mass is 550. With the band's anisotropy, the coupling is taken to add to the polaron's mass as α = 10.62 would in a round band. By direction and band, the masses run from about 1.2 to 16 or more, so one mass stands for them only roughly. The polaron's binding and mass count as no value, since so strongly coupled a carrier may well trap itself and hop, which a large polaron's model doesn't describe. Another valley at a point near k = (0.26, 0, 0), 0.09 eV further from the gap, is left out."]}, "run_times": {"this_property": ["r²SCAN DFPT Γ-point phonons, permittivity and Born charges with their ground state (9 atoms, 150 k-points, further k-points of its own for the field's response): 21 s on 16 vCPUs (AMD EPYC).", "r²SCAN single point with band energies, 6 runs (9 atoms, 5×5×5 k-mesh): from 4 s (bands at 12 k-points) to 10 s (bands at 71 k-points) on 4 vCPUs (AMD EPYC), summing to 42 s.", "Together these used 8.4 vCPU-minutes."]}}